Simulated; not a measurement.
{"formula": "Cu3TaTe3S", "space_group": "R3m", "property": "orbital make-up of the electronic states", "method": {"name": "r²SCAN+rVV10, with Löwdin's projections of the states", "program": "our DFT code", "known_error": "In our tests on 61 crystals, our DFT code and VASP agreed within 0.05 eV on a centre and 1 point on a share nine times in ten, but another choice of orbitals often changes a share by 10 to 60% of itself, and typically moves a centre by 0.1 eV, or by 0.3 for an early metal's d and 0.7 for a metal's p."}, "notes": ["Our DFT code projects the states on free atoms' orbitals, made orthogonal by Löwdin's method, and our own script averages over energy, so counts and shares are approximate.", "A shell's centre is the mean energy of the middle 80% of its filled states, over all its element's atoms, and its marks are the means around their 10% and 90% points. Its count includes its share of the bonds, so a formally empty shell has one too.", "Energies are from the valence-band top, and states are counted down to −12 eV, or −17 for Ta 5d, Te 5s, Te 5p and S 3p. A shell may have gaps between its marks, so its centre is a mean and needn't be a level. Weight in a distant band can pull a mark far out, and the centre too.", "The shares of the highest filled and the lowest empty state are means over any states that are degenerate with them. Those within 0.3 eV can differ, since a flatter band nearby can outweigh that state.", "The rest of the states lies in shells that aren't named, such as most elements' outer s, or in no orbital, as between the atoms. Most metals' empty p shells aren't projected on, so their neighbours' counts and shares take in part of that weight.", "These states are calculated without spin–orbit coupling, which would split Ta 5d and Te 5p.", "The remaining notes are on the crystal's structure and ground state.", "r²SCAN+rVV10 puts Cu's and Ag's filled d levels too high, so such a compound's gap is typically 0.6 to 1.1 eV too narrow, and can close."], "structure": {"cell": {"a": 8.12, "c": 10.245}, "sites": [["Cu", "9b", 0.161, 0.839, 0], ["Ta", "3a", 0, 0, 0.1705], ["Te", "9b", 0.1776, 0.8224, 0.2544], ["S", "3a", 0, 0, 0.9452]], "relaxed_in": "r²SCAN+rVV10", "starting_structure": "a calculated one, made by putting other elements into a structure from the Materials Project or the Crystallography Open Database and relaxing it with the learned potential PET-OMat"}, "values": {"filled_shells": {"Cu 3d": {"electrons_per_atom": 9.7, "centre_eV": -2.65, "lower_mark_eV": -4.0, "upper_mark_eV": -1.5}, "Ta 5d": {"electrons_per_atom": 4.1, "centre_eV": -3.15, "lower_mark_eV": null, "upper_mark_eV": -1.1}, "Te 5s": {"electrons_per_atom": 1.8, "centre_eV": -11.49, "lower_mark_eV": -12.1, "upper_mark_eV": -6.9}, "Te 5p": {"electrons_per_atom": 4.4, "centre_eV": -3.1, "lower_mark_eV": -5.2, "upper_mark_eV": -0.8}, "S 3p": {"electrons_per_atom": 4.7, "centre_eV": -4.28, "lower_mark_eV": -5.7, "upper_mark_eV": -1.4}}, "shares_within_0.3_eV_of_the_valence_band_top_percent": {"Te 5p": 63, "Cu 3d": 26, "S 3p": 5, "Ta 5d": 1, "the rest": 4}, "shares_within_0.3_eV_of_the_conduction_band_bottom_percent": {"Ta 5d": 47, "Te 5p": 26, "Cu 3d": 8, "S 3p": 3, "Te 5s": 2, "the rest": 15}, "shares_of_the_highest_filled_state_percent": {"Te 5p": 73, "Cu 3d": 24, "the rest": 3}, "shares_of_the_lowest_empty_state_percent": {"Ta 5d": 51, "Te 5p": 24, "Cu 3d": 9, "S 3p": 3, "Te 5s": 2, "the rest": 11}}, "ground_state": {"method": "r²SCAN+rVV10", "program": "our DFT code", "energy_above_hull_meV_per_atom": 18, "magnetic_order": "none"}, "notes_on_the_results": {"notes": ["Part of Ta 5d lies far down, among the s bands, which pull its lower mark down to −7.6 eV, so that isn't given as a value."]}, "run_times": {"this_property": ["Our DFT code, r²SCAN+rVV10 single point with density of states (8 atoms, 5×5×5 k-mesh, 10×10×10 k-mesh for the density of states): 22 s on 16 vCPUs (AMD EPYC)."]}}